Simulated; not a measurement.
{"formula": "MgZn3O4", "space_group": "Cm", "property": "point defect", "of": {"defect": "interstitial H"}, "method": {"name": "DD-RSH-CAM supercell at one k-point, with the atoms held where r²SCAN left them after a search in PBEsol, and corrected for its size", "program": "VASP 6.6.1, with our DFT code for the band gap and the permittivities, and pydefect 0.10.1 for the correction", "known_error": "Hydrogen's levels were 0.13 eV from measured ones on average in eight semiconductors, though in wide gaps it came out deep where a shallow state is also seen."}, "notes": ["Charges from +1 to −1 were calculated, in a supercell of 72 atoms whose images lie 9.8 Å apart. There, at one mean-value k-point, away from Γ, VASP relaxed twelve defect structures with PBEsol, and then, with r²SCAN, the best at each charge that the defect held. A relaxation stops, often at its first step in the second functional, once it is predicted to gain under 4 meV more in the first or 8 meV in the second, and that gain is counted. One that runs out of steps may have up to 50 meV left. The size correction (after Kumagai and Oba) uses a static permittivity of 7.6 to 8.6 by axis.", "VASP then ran DD-RSH-CAM on four of the defect's structures and on the perfect cell, with the atoms held. Those are the states that were stable in r²SCAN or might become so, and the hybrid hasn't tested any other charge. The valence-band top is the perfect cell's highest level, moved by r²SCAN's step from its k-point to the true top, and the gap of 4.7 eV is DD-RSH-CAM's by our DFT code. DD-RSH-CAM's share of exact exchange falls from 100% at short range to 26% at long range, which is the inverse of the crystal's electronic permittivity, and is half way between at 0.3 Å.", "Only its likeliest places were calculated, so a lower one may have been missed. Only the nearest neighbours are listed, so longer bonds may be left out.", "The remaining notes are on the crystal's structure and ground state.", "The gap of an oxide of Zn, Cd, In or tetravalent Sn in r²SCAN is often half the real one."], "caution": "Some of these results are doubtful; see the notes after them.", "structure": {"cell": {"a": 11.784, "b": 3.25, "c": 5.609, "beta": 118.43}, "sites": [["Mg", "2a", 0, 0, 0], ["Zn", "2a", 0.2474, 0, 0.9094], ["Zn", "2a", 0.4985, 0, 0.495], ["Zn", "2a", 0.7481, 0, 0.4147], ["O", "2a", 0.0565, 0, 0.7219], ["O", "2a", 0.3064, 0, 0.3042], ["O", "2a", 0.5571, 0, 0.2204], ["O", "2a", 0.8096, 0, 0.8084]], "relaxed_in": "r²SCAN", "starting_structure": "a calculated one from the Materials Project"}, "values": {"host_band_gap_eV": 4.74, "stable_charges": [1, 0, -1], "transition_levels": [{"charges": "+1/0", "above_valence_band_eV": 4.68, "below_conduction_band_eV": 0.05, "kind": "shallow donor"}, {"charges": "0/-1", "above_valence_band_eV": 4.69, "below_conduction_band_eV": 0.04}]}, "ground_state": {"method": "r²SCAN", "program": "our DFT code", "energy_above_hull_meV_per_atom": 25, "magnetic_order": "none"}, "notes_on_the_results": {"notes": ["As the Fermi level rises through the gap, the defect's charge goes from +1 to 0, then −1. (+1/0) is shallow: no deeper state of its electron was found, and a hydrogen-like model with a calculated band mass of 0.25 free-electron masses binds it by roughly 0.054 eV. (0/−1) lies 4.69 eV above the valence-band top and 0.04 eV below the conduction-band bottom.", "Counting from the valence-band top, the study from r²SCAN's energies, in HSE06's gap of 3.1 eV, has (+1/0) shallow, about 0.054 eV from the conduction-band bottom by a hydrogen-like model.", "At a charge of +1, it has 1 O at 0.96 Å, and one Zn atom has moved 0.8 Å away from it. At a charge of −1, it has 1 Zn at 1.72 Å and 2 Mg at 1.96 Å.", "These further numbers aren't settled. Another state at a charge of 0 isn't counted, since some of the charge is in a band. If it is counted, then by DD-RSH-CAM's own states, at +1, 0 and −1, (+1/0) lies 0.05 eV inside the conduction band. The energy of so spread an electron depends on the cell. At its one k-point, the perfect crystal's lowest empty level lies 0.84 eV above the conduction-band bottom, and the electron gains up to 0.49 eV by exchange with itself.", "A shallow level's depth isn't the hybrid's own, since the model takes its mass and permittivity from the study in r²SCAN. The level (0/−1) lies so near the conduction-band bottom that the charge −1 may not be stable. In our tests on nine oxides of Zn, Cd or main-group metals, DD-RSH-CAM's gap was always wider than the measured one, by 0.7 eV on average. So this gap may be too wide, and levels may lie nearer one edge or both than is given."]}, "run_times": {"this_property": ["Our DFT code, r²SCAN DFPT permittivity and Born charges with their ground state (8 atoms, 160 k-points, further k-points of its own for the field's response): 32 s on 16 vCPUs (AMD EPYC).", "Our DFT code, RPA@r²SCAN dielectric matrix at one q-point with its ground state (8 atoms, 6 k-points, 848 empty bands, 150 eV screening cutoff): 21 s on 4 vCPUs (AMD EPYC).", "Our DFT code, DD-RSH-CAM single point (8 atoms, 108 k-points): 32 s on 16 vCPUs (AMD EPYC).", "Our DFT code, DD-RSH-CAM's screened stand-in single point with band energies (8 atoms, 108 k-points, bands at 1 k-point): 34 s on 16 vCPUs (AMD EPYC).", "Our DFT code, r²SCAN single point (8 atoms, 96 k-points): 5 s on 4 vCPUs (AMD EPYC 9R45).", "Our DFT code, HSE06 single point with band energies (8 atoms, 108 k-points, bands at 1 k-point): 26 s on 16 vCPUs (AMD EPYC).", "Our DFT code, r²SCAN single point with band energies (8 atoms, 225 k-points, bands at 4 k-points): 7 s on 4 vCPUs (Intel Xeon 6975P-C).", "Our DFT code, r²SCAN DFPT Γ-point phonons, permittivity and Born charges with their ground state (8 atoms, 160 k-points, further k-points of its own for the field's response): 1.8 min on 4 vCPUs (AMD EPYC 9R45).", "pydefect, finite-size charge corrections, 14 runs: 2 to 3 s each on 4 vCPUs (AMD EPYC), summing to 33 s.", "Its runs, timed or not, include those on the perfect crystal, and the semilocal search for the defect's structures."]}}